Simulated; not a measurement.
{"series": "Fe adatoms at steps of Zn", "what_changes": "the step", "about": "These values are gathered from the members' own records, and the series may have further members that aren't given here. A pair of members is compared in the methods that have both. The methods disagree on it if two put it in opposite orders, each by more than any stated margin, and it's otherwise too close to tell if one is within that margin. Signs are counted likewise. A percentage is null where the mean size is within the margin. Agreement between methods doesn't show that they're right.", "quantities": [{"quantity": "adsorption energy at the step's foot, in eV", "methods_and_checks": ["Plane-wave PAW in the DFT code. Sites and paths were searched on a learned potential that was corrected to each member's first method, and were converged in every semilocal one, while any hybrid's values are single points. The steps lie only four to six rows apart, and wider terraces weren't tried. That, the slab's thinness and its k-mesh can each move a small value by a large part of itself. An adsorption energy is from the clean slab and the free atom, and is negative where the atom binds. Against 26 measured adsorption energies of metal atoms, nearly all on metals, r²SCAN+rVV10's median error is 26% (0.53 eV; always guessing the measured median gives 15%), and it binds too strongly in 21. That misses our mark of 10%."], "members": [{"member": "a B step (with a triangular microfacet) of Zn(0001)", "note": "Its own record lists a doubt, and the adatom is only metastable on the surface.", "r²SCAN+rVV10": -3.46, "PBEsol": -3.909, "RPBE": -2.898}, {"member": "an A step (with a square microfacet) of Zn(0001)", "note": "Its own record lists a doubt, and the adatom is only metastable on the surface.", "r²SCAN+rVV10": -3.341, "PBEsol": -3.772}], "agreement": {"margin": 0.02, "all methods": {"on_each_member's_sign": {"agree": 2, "disagree": 0}, "on_each_pair's_order": {"agree": 1, "disagree": 0}}, "PBEsol against r²SCAN+rVV10": {"on_each_member's_sign": {"agree": 2, "disagree": 0}, "on_each_pair's_order": {"agree": 1, "disagree": 0}, "mean_difference": -0.44, "mean_absolute_difference_as_percent_of_the_mean_size": 12.9, "mean_absolute_difference_in_changes_between_members_as_percent_of_their_mean_size": 15.1}}}]}